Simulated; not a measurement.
{"series": "A metal's adatom takes a ligand from the terrace and desorbs (the metal and its face: Co on Co(0001); the element that it takes: Br; its other ligands, which are O atoms: 0; the atoms of that element on the cell's terrace: 1)", "what_changes": "the atoms of that element that it already has", "about": "These values are gathered from the members' own records, and the series may have further members that aren't given here. A pair of members is compared in the methods that have both. The methods disagree on it if two put it in opposite orders, each by more than any stated margin, and it's otherwise too close to tell if one is within that margin. Signs are counted likewise. A percentage is null where the mean size is within the margin. Agreement between methods doesn't show that they're right.", "quantities": [{"quantity": "the barrier to the ligand's uptake, from the lowest earlier minimum, in eV", "methods_and_checks": ["Plane-wave PAW DFT on slabs in the DFT code, with no zero-point terms. A learned potential proposed the structures, r²SCAN+rVV10 converged them, and any other method is a single point on those. This sort of step hasn't been checked against measurements. In a related check of 14 measured bonds of H, O, Cl and I atoms to metals, r²SCAN+rVV10 overbound by a mean 12% (28% in the four with a halogen), where RPBE erred by 5%. The methods' agreement is therefore also counted without them. Each member's path starts from just one arrangement. So a difference of several tenths of an eV, or as much as a barrier itself, may only reflect the side from which the ligand comes, or a missed path."], "members": [{"member": "0", "note": "Its own record lists a doubt. One of its adsorbed product's ligands still sits in a hollow of the terrace.", "r²SCAN+rVV10": 0.13, "RPBE": 0.25}, {"member": "1", "note": "Its own record lists a doubt. Its saddle is very loose, or another motion's. The barrier's saddle is that of the approach across the terrace, with the new bond's atoms still 3.5 Å apart. The barrier counts from before a move of 1.5 Å to the path's start, whose own saddle wasn't located. ", "r²SCAN+rVV10": 0.17, "rev-vdW-DF2": 0.08, "RPBE": 0.15}]}, {"quantity": "the reaction energy of the ligand's uptake, to the lowest adsorbed product found, in eV", "methods_and_checks": ["Plane-wave PAW DFT on slabs in the DFT code, with no zero-point terms. A learned potential proposed the structures, r²SCAN+rVV10 converged them, and any other method is a single point on those. This sort of step hasn't been checked against measurements. In a related check of 14 measured bonds of H, O, Cl and I atoms to metals, r²SCAN+rVV10 overbound by a mean 12% (28% in the four with a halogen), where RPBE erred by 5%. The methods' agreement is therefore also counted without them."], "members": [{"member": "0", "note": "Its own record lists a doubt. One of its adsorbed product's ligands still sits in a hollow of the terrace.", "r²SCAN+rVV10": 0.12}, {"member": "1", "note": "Its own record lists a doubt.", "r²SCAN+rVV10": 0.01, "rev-vdW-DF2": 0.05}]}, {"quantity": "the desorption energy of the lowest adsorbed product found, in eV", "methods_and_checks": ["Plane-wave PAW DFT on slabs in the DFT code, with no zero-point terms. A learned potential proposed the structures, r²SCAN+rVV10 converged them, and any other method is a single point on those. This sort of step hasn't been checked against measurements. In a related check of 14 measured bonds of H, O, Cl and I atoms to metals, r²SCAN+rVV10 overbound by a mean 12% (28% in the four with a halogen), where RPBE erred by 5%. The methods' agreement is therefore also counted without them."], "members": [{"member": "0", "note": "Its own record lists a doubt. One of its adsorbed product's ligands still sits in a hollow of the terrace.", "r²SCAN+rVV10": 3.88, "rev-vdW-DF2": 3.72, "RPBE": 2.66}, {"member": "1", "note": "Its own record lists a doubt.", "r²SCAN+rVV10": 3.47, "rev-vdW-DF2": 3.34, "RPBE": 1.86}], "agreement": {"margin": 0.03, "all methods but RPBE": {"on_each_member's_sign": {"agree": 2, "disagree": 0}, "on_each_pair's_order": {"agree": 1, "disagree": 0}}, "all methods": {"on_each_member's_sign": {"agree": 2, "disagree": 0}, "on_each_pair's_order": {"agree": 1, "disagree": 0}}, "rev-vdW-DF2 against r²SCAN+rVV10": {"on_each_member's_sign": {"agree": 2, "disagree": 0}, "on_each_pair's_order": {"agree": 1, "disagree": 0}, "mean_difference": -0.145, "mean_absolute_difference_as_percent_of_the_mean_size": 3.9, "mean_absolute_difference_in_changes_between_members_as_percent_of_their_mean_size": 7.3}, "RPBE against r²SCAN+rVV10": {"on_each_member's_sign": {"agree": 2, "disagree": 0}, "on_each_pair's_order": {"agree": 1, "disagree": 0}, "mean_difference": -1.42, "mean_absolute_difference_as_percent_of_the_mean_size": 38.5, "mean_absolute_difference_in_changes_between_members_as_percent_of_their_mean_size": 95.1}}}, {"quantity": "the reaction energy, to the product in the gas, in eV", "methods_and_checks": ["Plane-wave PAW DFT on slabs in the DFT code, with no zero-point terms. A learned potential proposed the structures, r²SCAN+rVV10 converged them, and any other method is a single point on those. This sort of step hasn't been checked against measurements. In a related check of 14 measured bonds of H, O, Cl and I atoms to metals, r²SCAN+rVV10 overbound by a mean 12% (28% in the four with a halogen), where RPBE erred by 5%. The methods' agreement is therefore also counted without them."], "members": [{"member": "0", "note": "Its own record lists a doubt. One of its adsorbed product's ligands still sits in a hollow of the terrace.", "r²SCAN+rVV10": 4.0, "rev-vdW-DF2": 4.01, "RPBE": 2.89}, {"member": "1", "note": "Its own record lists a doubt.", "r²SCAN+rVV10": 3.49, "rev-vdW-DF2": 3.39, "RPBE": 2.0}], "agreement": {"margin": 0.03, "all methods but RPBE": {"on_each_member's_sign": {"agree": 2, "disagree": 0}, "on_each_pair's_order": {"agree": 1, "disagree": 0}}, "all methods": {"on_each_member's_sign": {"agree": 2, "disagree": 0}, "on_each_pair's_order": {"agree": 1, "disagree": 0}}, "rev-vdW-DF2 against r²SCAN+rVV10": {"on_each_member's_sign": {"agree": 2, "disagree": 0}, "on_each_pair's_order": {"agree": 1, "disagree": 0}, "mean_difference": -0.045, "mean_absolute_difference_as_percent_of_the_mean_size": 1.5, "mean_absolute_difference_in_changes_between_members_as_percent_of_their_mean_size": 21.6}, "RPBE against r²SCAN+rVV10": {"on_each_member's_sign": {"agree": 2, "disagree": 0}, "on_each_pair's_order": {"agree": 1, "disagree": 0}, "mean_difference": -1.3, "mean_absolute_difference_as_percent_of_the_mean_size": 34.7, "mean_absolute_difference_in_changes_between_members_as_percent_of_their_mean_size": 74.5}}}]}